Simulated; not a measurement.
{"formula": "Sr2ScO3F", "space_group": "P4/nmm", "property": "refractive index and optical absorption", "method": {"name": "r²SCAN by independent particles, moved to HSE06's gap, without excitons, local fields, phonons or spin–orbit coupling", "program": "dft", "known_error": "In our tests on 54 crystals with direct gaps over 1.2 eV, it missed the refractive index measured below the gap by 3% on average, while Abbe numbers were about a quarter too high, and absorption near the edge was often only half the measured."}, "notes": ["The remaining notes are on the crystal's structure and ground state.", "The gap in r²SCAN is typically 20 to 30% too narrow, by our tests."], "values": {"refractive_index_at_long_wavelengths": 1.8, "electronic_permittivity": 3.24, "refractive_index_at_589_nm": 1.83, "birefringence_at_long_wavelengths": 0.0, "birefringence_at_589_nm": 0.002, "abbe_number": 43, "onset_of_direct_absorption_at_1_per_μm_eV": 6.0, "onset_above_band_gap_eV": 0.78, "onset_of_direct_absorption_at_10_per_μm_eV": 6.32, "direct_absorption_at_589_nm_per_μm": 0, "efficiency_of_an_ideal_solar_cell_0.5_μm_thick_by_direct_absorption_percent": 0.0}, "structure": {"origin_choice": 2, "cell": {"a": 4.044, "c": 12.876}, "sites": [["Sr", "2c", 0.25, 0.25, 0.104], ["Sr", "2c", 0.25, 0.25, 0.378], ["Sc", "2c", 0.25, 0.25, 0.7626], ["O", "2c", 0.25, 0.25, 0.9175], ["O", "4f", 0.75, 0.25, 0.2613], ["F", "2c", 0.25, 0.25, 0.5691]], "relaxed_in": "r²SCAN", "starting_structure": "a calculated one, made by putting other elements into a structure from the Materials Project or the Crystallography Open Database and relaxing it with the learned potential PET-OMat"}, "ground_state": {"method": "r²SCAN", "program": "dft", "energy_above_hull_meV_per_atom": 18, "magnetic_order": "none"}, "notes_on_the_results": {"notes": ["Every transition is moved up by 0.98 eV, which makes the least direct gap 5.50 eV, as in HSE06. The band gap in HSE06 is 5.22 eV, and without phonons nothing is absorbed between the two.", "The transition across r²SCAN's least direct gap, at Γ, is weak: its Kane energy 2|p|²/m is 0.40 eV, as a mean over polarisations (0.60 across c and 0.00 along c). That is summed over the 4 transitions within about 0.03 eV of the lowest. The first transition at that point whose mean Kane energy is 1 eV or more lies 0.51 eV higher.", "Direct absorption that is under 1 per μm, but can still matter in a thick piece, begins at the least direct gap of 5.50 eV.", "Some polarisation reaches 1 per μm at 5.82 eV, and at 6.25 eV all of them do, a spread of 0.43 eV. By axis, it is first reached at 5.82 eV across c and 6.25 eV along c.", "Up to 13 eV, the mean ε₂, smoothed, has peaks of 4.7 at 7.2 eV and 4.7 at 9.9 eV.", "The onsets share the error of HSE06's gap. In our tests on crystals other than halides to which it gave 4 to 6 eV, HSE06 missed 14 measured band gaps by 0.4 eV on average, nearly always too narrow, and 28 edges of absorption by as much, either way."]}, "run_times": {"this_property": ["HSE06 single point with band energies (14 atoms, 36 k-points, bands at 2 k-points): 21 s on 16 vCPUs (AMD EPYC).", "r²SCAN single point with independent-particle optics, 2 runs (14 atoms, 100 k-points): 13 s (1 k-point for the optics, 58 empty bands) and 3.0 min (75 empty bands) on 4 vCPUs (AMD EPYC).", "Together these used 18 vCPU-minutes."]}}